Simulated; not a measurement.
{"series": "The Σ3 (110)/(114)[1-10] asymmetric tilt boundary in fcc crystals", "what_changes": "the crystal", "about": "These values are gathered from the members' own records, and the series may have further members that aren't given here. A pair of members is compared in the methods that have both. The methods disagree on it if two put it in opposite orders, each by more than any stated margin, and it's otherwise too close to tell if one is within that margin. Signs are counted likewise. A percentage is null where the mean size is within the margin. Agreement between methods doesn't show that they're right.", "quantities": [{"quantity": "the boundary's energy, in J/m²", "methods_and_checks": [{"for": ["Ag", "Al", "Au", "Cu", "Ir"], "about": "DFT at 0 K in the DFT code, on the lowest form that a search with potentials found, but for any that was set aside. r²SCAN relaxed it, and PBEsol and RPBE are single points, scaled to their own bulk volumes. The parted faces keep the boundary's repeat, with no larger reconstruction, and may keep part of the boundary. This sort missed its lab check, of clean boundaries in metals. The median of three of our higher-energy boundaries stood for a polycrystal. The energies were measured hot, and ours are at 0 K. Works of separation are unchecked."}, {"for": ["Co", "Ni", "Pt"], "about": "DFT at 0 K in the DFT code, on the lowest form that a search with potentials found, but for any that was set aside. The parted faces keep the boundary's repeat, with no larger reconstruction, and may keep part of the boundary. This sort missed its lab check, of clean boundaries in metals. The median of three of our higher-energy boundaries stood for a polycrystal. The energies were measured hot, and ours are at 0 K. Works of separation are unchecked."}], "members": [{"member": "Ag", "r²SCAN": 0.278, "PBEsol": 0.329, "RPBE": 0.222}, {"member": "Al", "r²SCAN": 0.368, "PBEsol": 0.296, "RPBE": 0.265}, {"member": "Au", "r²SCAN": 0.192, "PBEsol": 0.267, "RPBE": 0.158}, {"member": "Co"}, {"member": "Cu", "r²SCAN": 0.475, "PBEsol": 0.489, "RPBE": 0.384}, {"member": "Ir", "r²SCAN": 1.145, "PBEsol": 1.217, "RPBE": 1.035}, {"member": "Ni"}, {"member": "Pt"}]}, {"quantity": "the work of separation, in J/m²", "methods_and_checks": [{"for": ["Ag", "Al", "Au", "Cu", "Ir"], "about": "DFT at 0 K in the DFT code, on the lowest form that a search with potentials found, but for any that was set aside. r²SCAN relaxed it, and PBEsol and RPBE are single points, scaled to their own bulk volumes. The parted faces keep the boundary's repeat, with no larger reconstruction, and may keep part of the boundary. This sort missed its lab check, of clean boundaries in metals. The median of three of our higher-energy boundaries stood for a polycrystal. The energies were measured hot, and ours are at 0 K. Works of separation are unchecked."}, {"for": ["Co", "Ni", "Pt"], "about": "DFT at 0 K in the DFT code, on the lowest form that a search with potentials found, but for any that was set aside. The parted faces keep the boundary's repeat, with no larger reconstruction, and may keep part of the boundary. This sort missed its lab check, of clean boundaries in metals. The median of three of our higher-energy boundaries stood for a polycrystal. The energies were measured hot, and ours are at 0 K. Works of separation are unchecked."}], "members": [{"member": "Ag", "r²SCAN": 1.85, "PBEsol": 2.04, "RPBE": 1.1}, {"member": "Al", "r²SCAN": 1.87, "PBEsol": 2.01, "RPBE": 1.54}, {"member": "Au", "r²SCAN": 1.85, "PBEsol": 2.09, "RPBE": 1.09}, {"member": "Co"}, {"member": "Cu", "r²SCAN": 3.24, "PBEsol": 3.41, "RPBE": 2.3}, {"member": "Ir", "r²SCAN": 5.11, "PBEsol": 5.45, "RPBE": 4.19}, {"member": "Ni"}, {"member": "Pt"}]}, {"quantity": "the excess volume, in Å³/Å²", "methods_and_checks": [{"for": ["Ag", "Al", "Au", "Cu", "Ir"], "about": "DFT at 0 K in the DFT code, on the lowest form that a search with potentials found, but for any that was set aside. r²SCAN relaxed it, and PBEsol and RPBE are single points, scaled to their own bulk volumes. The parted faces keep the boundary's repeat, with no larger reconstruction, and may keep part of the boundary. This sort missed its lab check, of clean boundaries in metals. The median of three of our higher-energy boundaries stood for a polycrystal. The energies were measured hot, and ours are at 0 K. Works of separation are unchecked."}, {"for": ["Co", "Ni", "Pt"], "about": "DFT at 0 K in the DFT code, on the lowest form that a search with potentials found, but for any that was set aside. The parted faces keep the boundary's repeat, with no larger reconstruction, and may keep part of the boundary. This sort missed its lab check, of clean boundaries in metals. The median of three of our higher-energy boundaries stood for a polycrystal. The energies were measured hot, and ours are at 0 K. Works of separation are unchecked."}], "members": [{"member": "Ag", "r²SCAN": 0.16}, {"member": "Al", "r²SCAN": 0.24}, {"member": "Au", "r²SCAN": 0.19}, {"member": "Co"}, {"member": "Cu", "r²SCAN": 0.12}, {"member": "Ir", "r²SCAN": 0.21}, {"member": "Ni"}, {"member": "Pt"}]}]}